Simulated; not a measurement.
{"formula": "C14H12F2N6O2S", "space_group": "P-1", "property": "relaxed structure and formation energy", "method": {"name": "r²SCAN+rVV10", "program": "dft", "known_error": "On molecular and organic crystals with hydrogen in our tests, none with a Hubbard U, it put 14 formation energies 0.1 eV per atom below their measured enthalpies, and made volumes 5% too small, on average. Its competing phases and elements may have used any of our builds. Put on one zero, their energies agreed within 0.13 meV per atom in nine of ten, but about one magnetic run in fifty ended in another state."}, "notes": ["The hull is built from a list of measured and predicted phases of these elements, in the same method. Most of those were relaxed by a learned potential and then loosely by DFT, which in a few left the potential's cell as it was.", "The formation energy leaves out zero-point energy, which matters with so much hydrogen, and in our tests those of compounds rich in N–H bonds lay 0.06 to 0.19 eV per atom below their measured enthalpies.", "The cohesive energy is relative to free atoms, and not to free molecules.", "An organic compound can lie far above the hull and still keep, since its bonds change only over high barriers.", "The groups are judged by their atoms' distances, and leave out bonds to metals.", "A label such as C1 counts that element's sites, in the structure's order.", "The formation energy is relative to graphite, H₂ molecules, O₂ molecules, N₂ molecules, orthorhombic S₈ and F₂ molecules.", "Our list of phases has no other structure of this formula, so none was compared.", "In a crystal of molecules, the gap in r²SCAN+rVV10 was typically 35 to 45% narrower than by G₀W₀ in our tests."], "values": {"formation_energy_eV_per_atom": -0.182, "energy_above_hull_meV_per_atom": 321, "cohesive_energy_eV_per_atom": 4.92, "band_gap_eV": 2.95, "gap_is_direct": false, "least_direct_gap_eV": 2.98, "density_g_per_cm3": 1.67, "volume_Å3_per_atom": 9.87, "magnetic_order": "none", "covalent_groups_of_non_metals_per_formula_unit": {"C12H9F2N5O2S": 1, "C2H3N": 1}, "dimensions_of_bonding": 0, "is_polar": false, "nearest_neighbours_Å": {"H–N": 1.04, "C–H": 1.08, "C–N": 1.15, "C–F": 1.34, "N–N": 1.35, "O–S": 1.43}, "neighbours": {"C1, C8, C11 and C13": "1 H at 1.08 Å and 2 C at 1.36 to 1.42 Å (C–C–C 118 to 121°)", "C2 and C9": "1 N at 1.33 to 1.41 Å and 2 C at 1.39 to 1.49 Å", "C3 and C10": "3 H at 1.08 to 1.09 Å and 1 C at 1.44 to 1.49 Å", "C4": "3 N (1 at 1.33, 1 at 1.34 and 1 at 1.39 Å)", "C5": "1 H at 1.08 Å, 1 N at 1.35 Å and 1 C at 1.36 Å (N–C–C 116°)", "C6": "1 N at 1.15 Å and 1 C at 1.44 Å (N–C–C 180°)", "C7 and C12": "1 F at 1.34 to 1.35 Å and 2 C at 1.38 to 1.40 Å", "C14": "2 N at 1.33 and 1.34 Å (118° apart) and 1 S at 1.77 Å", "H1, H2, H3, H5, H6, H7, H8, H9, H10, H11 and H12": "1 C at 1.08 to 1.09 Å", "H4": "1 N at 1.04 Å, facing 1 N at 1.92 Å (N–H···N 172°)", "O1 and O2": "1 S at 1.43 Å", "N1 and N5": "2 C at 1.33 to 1.34 Å (102 to 117° apart)", "N2": "1 H at 1.04 Å, 1 C at 1.41 Å and 1 S at 1.64 Å (C–N–S 123°)", "N3": "1 C at 1.15 Å", "N4": "1 N at 1.35 Å and 2 C at 1.35 and 1.39 Å", "N6": "1 C at 1.33 Å and 1 N at 1.35 Å (C–N–N 101°)", "S": "2 O at 1.43 Å (123° apart), 1 N at 1.64 Å and 1 C at 1.77 Å", "F1 and F2": "1 C at 1.34 to 1.35 Å"}, "lowest_mixture_of_other_formulas": [{"formula": "C", "share_of_atoms": 0.378}, {"formula": "NH4F", "space_group": "P-43m", "share_of_atoms": 0.324, "formation_energy_eV_per_atom": -0.962, "structure_is_from": "our own calculations"}, {"formula": "(NH4)2SO4", "space_group": "Pna2_1", "share_of_atoms": 0.203, "formation_energy_eV_per_atom": -0.92, "structure_is_from": "the Materials Project"}, {"formula": "N2", "space_group": "P4_2/mnm", "share_of_atoms": 0.081, "formation_energy_eV_per_atom": -0.047, "structure_is_from": "the Materials Project"}, {"formula": "S", "share_of_atoms": 0.013}], "energy_above_that_mixture_meV_per_atom": 321}, "structure": {"cell": {"a": 6.696, "b": 7.38, "c": 15.018, "alpha": 96.52, "beta": 96.69, "gamma": 93.17}, "sites": [["C", "2i", 0.0086, 0.2517, 0.0072], ["C", "2i", 0.1009, 0.7269, 0.9171], ["C", "2i", 0.1394, 0.0085, 0.3156], ["C", "2i", 0.1578, 0.457, 0.1629], ["C", "2i", 0.1949, 0.3384, 0.011], ["C", "2i", 0.2119, 0.0184, 0.2293], ["C", "2i", 0.2154, 0.3853, 0.5328], ["C", "2i", 0.2401, 0.4661, 0.4559], ["C", "2i", 0.2473, 0.4839, 0.6187], ["C", "2i", 0.3013, 0.8268, 0.9221], ["C", "2i", 0.2943, 0.652, 0.4639], ["C", "2i", 0.3027, 0.67, 0.6231], ["C", "2i", 0.3245, 0.7572, 0.5479], ["C", "2i", 0.4357, 0.6052, 0.1957], ["H", "2i", 0.0573, 0.8336, 0.0537], ["H", "2i", 0.0088, 0.0896, 0.3206], ["H", "2i", 0.0939, 0.8666, 0.3215], ["H", "2i", 0.1496, 0.4935, 0.7455], ["H", "2i", 0.215, 0.3856, 0.3902], ["H", "2i", 0.2588, 0.0584, 0.3699], ["H", "2i", 0.2795, 0.9686, 0.9105], ["H", "2i", 0.2896, 0.3345, 0.9572], ["H", "2i", 0.3146, 0.714, 0.4035], ["H", "2i", 0.3852, 0.8303, 0.9891], ["H", "2i", 0.3875, 0.7693, 0.8702], ["H", "2i", 0.3628, 0.903, 0.556], ["O", "2i", 0.2427, 0.1904, 0.8086], ["O", "2i", 0.4271, 0.1495, 0.672], ["N", "2i", 0.0271, 0.6229, 0.8408], ["N", "2i", 0.2073, 0.4067, 0.697], ["N", "2i", 0.2701, 0.0261, 0.1603], ["N", "2i", 0.2669, 0.4408, 0.0898], ["N", "2i", 0.2673, 0.5622, 0.2318], ["N", "2i", 0.4464, 0.5381, 0.1106], ["S", "2i", 0.3533, 0.2629, 0.7429], ["F", "2i", 0.1548, 0.2073, 0.5249], ["F", "2i", 0.3318, 0.7662, 0.7058]], "relaxed_in": "r²SCAN+rVV10", "before_relaxation": {"source": "a measured one from the Crystallography Open Database", "space_group": "P-1", "cell": {"a": 6.95, "b": 7.61, "c": 15.225, "alpha": 95.98, "beta": 96.09, "gamma": 93.71}, "sites": [["C", "2i", 0.0234, 0.2585, 0.0102], ["C", "2i", 0.0831, 0.7232, 0.9151], ["C", "2i", 0.1374, 0.0117, 0.3096], ["C", "2i", 0.1665, 0.4542, 0.1634], ["C", "2i", 0.2019, 0.3415, 0.0137], ["C", "2i", 0.2081, 0.0129, 0.2242], ["C", "2i", 0.2186, 0.4027, 0.5389], ["C", "2i", 0.2419, 0.4842, 0.4639], ["C", "2i", 0.2566, 0.4931, 0.6233], ["C", "2i", 0.279, 0.818, 0.9206], ["C", "2i", 0.3009, 0.6602, 0.472], ["C", "2i", 0.317, 0.6711, 0.6278], ["C", "2i", 0.338, 0.7572, 0.5542], ["C", "2i", 0.4357, 0.595, 0.196], ["H", "2i", 0.0303, 0.8114, 0.0414], ["H", "2i", 0.0506, 0.1038, 0.3174], ["H", "2i", 0.0697, 0.899, 0.3129], ["H", "2i", 0.162, 0.471, 0.7382], ["H", "2i", 0.2176, 0.4198, 0.4079], ["H", "2i", 0.2448, 0.0316, 0.3556], ["H", "2i", 0.2657, 0.9385, 0.9091], ["H", "2i", 0.2735, 0.332, 0.9654], ["H", "2i", 0.3163, 0.7154, 0.4212], ["H", "2i", 0.3457, 0.8162, 0.979], ["H", "2i", 0.3518, 0.7604, 0.8773], ["H", "2i", 0.3761, 0.8777, 0.5596], ["O", "2i", 0.2575, 0.2027, 0.81], ["O", "2i", 0.4308, 0.1686, 0.6751], ["N", "2i", 0.0138, 0.6242, 0.8399], ["N", "2i", 0.22, 0.4138, 0.7008], ["N", "2i", 0.2632, 0.0092, 0.1565], ["N", "2i", 0.2713, 0.44, 0.0917], ["N", "2i", 0.271, 0.5535, 0.2314], ["N", "2i", 0.4468, 0.5328, 0.112], ["S", "2i", 0.3609, 0.2766, 0.7446], ["F", "2i", 0.1543, 0.2309, 0.5305], ["F", "2i", 0.353, 0.7611, 0.7094]]}}, "measured": ["Measured at an unlisted temperature: a = 6.950 Å, b = 7.610 Å, c = 15.225 Å, α = 95.98°, β = 96.09° and γ = 93.71° (Hu et al., Acta Crystallographica E, 2005; COD 2206326). The relaxed volume is 8.0% smaller. In the measured cell, the relaxed fractional coordinates put every atom but H within 0.20 Å of its measured place, and every H within 0.36 Å. A measured place of H is often rough, above all where it was found with X-rays, which hardly see H and put it too near the atom that it is bonded to."], "notes_on_the_results": {"notes": ["DFT reaches this structure both by itself and after a learned potential has taken the relaxation's first steps. No distortion of lower symmetry was looked for, except any that an order of spins or orbitals brings, so the crystal may be unstable against one.", "Its volume ends 8% smaller than in the measured structure from which it began. The calculation leaves out thermal and zero-point expansion.", "The strongest bonds, judged by their lengths, form separate C₁₂H₉O₂N₅SF₂ and C₂H₃N groups, and the shortest contact between those is H–N at 1.92 Å. That joins two of one kind of part, and not parts of different kinds. Between atoms other than H it is N–N at 2.95 Å.", "The NH₄F in the mixture lies 11 meV per atom below a measured form, which is in space group P6_3mc (COD 2107259).", "No moments survive from a start with parallel spins.", "The band gap is indirect, from the zone-boundary point k = (0.5, 0, −0.5) to the zone-boundary point k = (−0.5, 0.5, 0.5). The least direct gap lies at the zone-boundary point k = (−0.5, 0.5, 0.5). Here k is in the reciprocal axes of the conventional cell."]}, "run_times": {"relaxation_and_ground_state": ["The learned potential PET-MAD, first guess at the structure, which DFT may not use (74 atoms): 78 s on 4 vCPUs (AMD EPYC).", "r²SCAN+rVV10 single point, 2 runs (74 atoms, spin-polarised): 15 s (18 k-points) and 18 s (12 k-points) on 16 vCPUs (AMD EPYC).", "r²SCAN+rVV10 relaxation, 3 runs (74 atoms): from 25 s (60 k-points, 2 steps) to 35 s (12 k-points, 15 steps) on 16 vCPUs (AMD EPYC), summing to 91 s.", "r²SCAN+rVV10 single point with band energies, 2 runs (74 atoms, 18 k-points): 39 s (bands at 96 k-points) and 61 s (bands at 45 k-points) on 16 vCPUs.", "Together these used 65 vCPU-minutes."]}}